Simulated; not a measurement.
{"material": "amorphous La₀.₉Lu₀.₁O₁.₅ on GaN", "family": "amorphous insulators on GaN and silicon carbide", "design": {"channel": "GaN", "host": "La", "guest": "Lu", "share": 0.1, "nitrogen": 0}, "what": "one periodic stack of partly crystallised La₀.₉Lu₀.₁O₁.₅ and GaN(0001), with two interfaces", "formula": "Ga120La36Lu4H18N120O69", "method": "Quenched from the melt with the learned potential PET-MAD, and partly relaxed in r²SCAN with the channel's inner planes held. The barriers use this stack's line-up, HSE06 edges for the channel, and dielectric-dependent PBE0 edges for the vibrating glass. The channel is two mirrored halves, whose backs are capped with hydrogen and face each other across a gap.", "check_against_measurements": {"summary": "Barriers for holes were compared with 18 photoemission values from three groups, mostly of simple oxides on GaN. A change of insulator within one group's values was 0.63 eV off, against 1.03 eV for predicting no change, but among the metal oxides alone it was hardly better than predicting no change. Barriers for electrons failed the same check (1.6 eV off, no better than no change), and oxynitrides, the interface's own dipole and the other properties are unchecked.", "properties": {"barrier for holes": {"bar": "missed, with an error in a change of 0.63 eV, where 0.5 was allowed and predicting no change gives 1.03", "least_change_taken_as_resolved": "0.65 eV"}}, "failed": {"barrier for electrons": "an error in a change of 1.63 eV, against a bar of 0.50 and 1.60 for predicting no change"}}, "known_limit": "Against 12 measured cases on GaN and SiC, ten of this method's conduction edges were within about 0.8 eV, as often high as low. MgO's was about 3 eV too low, and that of an oxide of Al and Ti 1.5 eV too high. So a change in the barrier for electrons between insulators was no better than predicting none.", "caveats": ["By our own rule, a cell is partly crystallised if its cations' strongest Bragg peak is over half a perfect crystal's. Glassy ones have 0.15 to 0.4 of it, and some lie between.", "The hybrid's gaps of these glasses can miss those of real films by about 2 eV either way. Silica's is 9.9 eV against a measured 8.9 (Afanas'ev and Stesmans, 2000), and MgO's barriers on GaN are 2.3 eV for holes and 0.1 for electrons, against a measured 1.2 and 2.8 (Supardan and colleagues, 2019)."], "against_photoemission": "This very pair wasn't compared. In the check's La₂O₃ on GaN, the barrier for holes is 0.97 eV below one group's measured value. This design may miss by another amount.", "quench_ps": 14.1, "partly_crystallised": true, "strongest_bragg_peak_of_the_cations": 0.626, "barriers_ev": {"electrons": 1.654, "holes": 0.193}, "r2scan_gap_at_one_k_point_ev": 2.137, "largest_force_left_ev_angstrom": 0.347, "structure_from_learned_potential": {"lattice_angstrom": [[9.567, 5.524, 0.0], [-9.567, 5.524, 0.0], [0.0, 0.0, 49.128]], "sites_fractional": [["Ga", 0.0123, 0.5062, 0.5728], ["Ga", 0.1705, 0.841, 0.5706], ["Ga", 0.9946, 0.9925, 0.5609], ["Ga", 0.1798, 0.3214, 0.5677], ["Ga", 0.3413, 0.6628, 0.5727], ["Ga", 0.3233, 0.1707, 0.5692], ["Ga", 0.5088, 0.4974, 0.5714], ["Ga", 0.6688, 0.8349, 0.571], ["Ga", 0.5002, 0.0003, 0.5731], ["Ga", 0.6789, 0.3317, 0.5718], ["Ga", 0.8344, 0.6654, 0.5756], ["Ga", 0.8536, 0.1735, 0.5714], ["N", 0.1771, 0.674, 0.5595], ["N", 0.3376, 0.0082, 0.5585], ["N", 0.1596, 0.1556, 0.5528], ["N", 0.3404, 0.4963, 0.5583], ["N", 0.5004, 0.8335, 0.5587], ["N", 0.5051, 0.3279, 0.5587], ["N", 0.6724, 0.6677, 0.5589], ["N", 0.8325, 0.0001, 0.5564], ["N", 0.6763, 0.1631, 0.5596], ["N", 0.8417, 0.503, 0.5596], ["N", 0.9973, 0.8264, 0.5577], ["N", 0.0172, 0.3411, 0.5582], ["Ga", 0.1683, 0.6671, 0.519], ["Ga", 0.3347, 0.0012, 0.5184], ["Ga", 0.1675, 0.167, 0.5144], ["Ga", 0.3352, 0.501, 0.5181], ["Ga", 0.4995, 0.8335, 0.5188], ["Ga", 0.5016, 0.3331, 0.5184], ["Ga", 0.6682, 0.6669, 0.5189], ["Ga", 0.8304, 0.0001, 0.5167], ["Ga", 0.6673, 0.1658, 0.5191], ["Ga", 0.8345, 0.5009, 0.5192], ["Ga", 0.9991, 0.8289, 0.5172], ["Ga", 0.0016, 0.3348, 0.5182], ["N", 0.0, 0.5, 0.5052], ["N", 0.1667, 0.8333, 0.5052], ["N", 0.0, 0.0, 0.5052], ["N", 0.1667, 0.3333, 0.5052], ["N", 0.3333, 0.6667, 0.5052], ["N", 0.3333, 0.1667, 0.5052], ["N", 0.5, 0.5, 0.5052], ["N", 0.6667, 0.8333, 0.5052], ["N", 0.5, 0.0, 0.5052], ["N", 0.6667, 0.3333, 0.5052], ["N", 0.8333, 0.6667, 0.5052], ["N", 0.8333, 0.1667, 0.5052], ["Ga", 0.0, 0.5, 0.4654], ["Ga", 0.1667, 0.8333, 0.4654], ["Ga", 0.0, 0.0, 0.4654], ["Ga", 0.1667, 0.3333, 0.4654], ["Ga", 0.3333, 0.6667, 0.4654], ["Ga", 0.3333, 0.1667, 0.4654], ["Ga", 0.5, 0.5, 0.4654], ["Ga", 0.6667, 0.8333, 0.4654], ["Ga", 0.5, 0.0, 0.4654], ["Ga", 0.6667, 0.3333, 0.4654], ["Ga", 0.8333, 0.6667, 0.4654], ["Ga", 0.8333, 0.1667, 0.4654], ["N", 0.1667, 0.6667, 0.4523], ["N", 0.3333, 1.0, 0.4523], ["N", 0.1667, 0.1667, 0.4523], ["N", 0.3333, 0.5, 0.4523], ["N", 0.5, 0.8333, 0.4523], ["N", 0.5, 0.3333, 0.4523], ["N", 0.6667, 0.6667, 0.4523], ["N", 0.8333, 1.0, 0.4523], ["N", 0.6667, 0.1667, 0.4523], ["N", 0.8333, 0.5, 0.4523], ["N", 0.0, 0.8333, 0.4523], ["N", 1.0, 0.3333, 0.4523], ["Ga", 0.1667, 0.6667, 0.4125], ["Ga", 0.3333, 1.0, 0.4125], ["Ga", 0.1667, 0.1667, 0.4125], ["Ga", 0.3333, 0.5, 0.4125], ["Ga", 0.5, 0.8333, 0.4125], ["Ga", 0.5, 0.3333, 0.4125], ["Ga", 0.6667, 0.6667, 0.4125], ["Ga", 0.8333, 1.0, 0.4125], ["Ga", 0.6667, 0.1667, 0.4125], ["Ga", 0.8333, 0.5, 0.4125], ["Ga", 0.0, 0.8333, 0.4125], ["Ga", 1.0, 0.3333, 0.4125], ["N", 0.0, 0.5, 0.3995], ["N", 0.1667, 0.8333, 0.3995], ["N", 0.0, 0.0, 0.3995], ["N", 0.1667, 0.3333, 0.3995], ["N", 0.3333, 0.6667, 0.3995], ["N", 0.3333, 0.1667, 0.3995], ["N", 0.5, 0.5, 0.3995], ["N", 0.6667, 0.8333, 0.3995], ["N", 0.5, 0.0, 0.3995], ["N", 0.6667, 0.3333, 0.3995], ["N", 0.8333, 0.6667, 0.3995], ["N", 0.8333, 0.1667, 0.3995], ["Ga", 0.0, 0.5, 0.3596], ["Ga", 0.1667, 0.8333, 0.3596], ["Ga", 0.0, 0.0, 0.3596], ["Ga", 0.1667, 0.3333, 0.3596], ["Ga", 0.3333, 0.6667, 0.3596], ["Ga", 0.3333, 0.1667, 0.3596], ["Ga", 0.5, 0.5, 0.3596], ["Ga", 0.6667, 0.8333, 0.3596], ["Ga", 0.5, 0.0, 0.3596], ["Ga", 0.6667, 0.3333, 0.3596], ["Ga", 0.8333, 0.6667, 0.3596], ["Ga", 0.8333, 0.1667, 0.3596], ["N", 0.1667, 0.6667, 0.3466], ["N", 0.3333, 1.0, 0.3466], ["N", 0.1667, 0.1667, 0.3466], ["N", 0.3333, 0.5, 0.3466], ["N", 0.5, 0.8333, 0.3466], ["N", 0.5, 0.3333, 0.3466], ["N", 0.6667, 0.6667, 0.3466], ["N", 0.8333, 1.0, 0.3466], ["N", 0.6667, 0.1667, 0.3466], ["N", 0.8333, 0.5, 0.3466], ["N", 0.0, 0.8333, 0.3466], ["N", 1.0, 0.3333, 0.3466], ["H", 0.3333, 1.0, 0.3259], ["H", 0.1667, 0.1667, 0.3259], ["H", 0.3333, 0.5, 0.3259], ["H", 0.5, 0.8333, 0.3259], ["H", 0.6667, 0.6667, 0.3259], ["H", 0.6667, 0.1667, 0.3259], ["H", 0.8333, 0.5, 0.3259], ["H", 0.0, 0.8333, 0.3259], ["H", 1.0, 0.3333, 0.3259], ["Ga", 0.9923, 0.5004, 0.9973], ["Ga", 0.166, 0.833, 0.0104], ["Ga", 0.0009, 0.0035, 0.0092], ["Ga", 0.17, 0.3369, 0.999], ["Ga", 0.3303, 0.6672, 0.9973], ["Ga", 0.3217, 0.1489, 0.0006], ["Ga", 0.4994, 0.4983, 0.999], ["Ga", 0.6671, 0.832, 0.9994], ["Ga", 0.5011, 0.9951, 0.001], ["Ga", 0.6559, 0.3249, 0.9987], ["Ga", 0.8328, 0.6693, 0.9999], ["Ga", 0.837, 0.17, 0.9975], ["N", 0.1616, 0.6626, 0.0128], ["N", 0.336, 0.9961, 0.0158], ["N", 0.1674, 0.1699, 0.0143], ["N", 0.3341, 0.5034, 0.0122], ["N", 0.4989, 0.8279, 0.013], ["N", 0.4884, 0.3239, 0.0122], ["N", 0.666, 0.6655, 0.0131], ["N", 0.8325, 0.0021, 0.0131], ["N", 0.6687, 0.1649, 0.0124], ["N", 0.8256, 0.4971, 0.0119], ["N", 0.9992, 0.8346, 0.0153], ["N", 0.0014, 0.337, 0.0116], ["Ga", 0.1664, 0.6621, 0.0535], ["Ga", 0.3366, 0.0025, 0.055], ["Ga", 0.1696, 0.1703, 0.0542], ["Ga", 0.3342, 0.501, 0.0521], ["Ga", 0.4993, 0.8318, 0.0525], ["Ga", 0.4995, 0.3332, 0.0523], ["Ga", 0.6659, 0.6662, 0.0526], ["Ga", 0.8299, 0.0005, 0.0536], ["Ga", 0.6677, 0.1673, 0.0523], ["Ga", 0.8323, 0.4989, 0.052], ["Ga", 0.9975, 0.8315, 0.0556], ["Ga", 0.0001, 0.3336, 0.0518], ["N", 0.0, 0.5, 0.0659], ["N", 0.1667, 0.8333, 0.0659], ["N", 0.0, 0.0, 0.0659], ["N", 0.1667, 0.3333, 0.0659], ["N", 0.3333, 0.6667, 0.0659], ["N", 0.3333, 0.1667, 0.0659], ["N", 0.5, 0.5, 0.0659], ["N", 0.6667, 0.8333, 0.0659], ["N", 0.5, 0.0, 0.0659], ["N", 0.6667, 0.3333, 0.0659], ["N", 0.8333, 0.6667, 0.0659], ["N", 0.8333, 0.1667, 0.0659], ["Ga", 0.0, 0.5, 0.1057], ["Ga", 0.1667, 0.8333, 0.1057], ["Ga", 0.0, 0.0, 0.1057], ["Ga", 0.1667, 0.3333, 0.1057], ["Ga", 0.3333, 0.6667, 0.1057], ["Ga", 0.3333, 0.1667, 0.1057], ["Ga", 0.5, 0.5, 0.1057], ["Ga", 0.6667, 0.8333, 0.1057], ["Ga", 0.5, 0.0, 0.1057], ["Ga", 0.6667, 0.3333, 0.1057], ["Ga", 0.8333, 0.6667, 0.1057], ["Ga", 0.8333, 0.1667, 0.1057], ["N", 0.1667, 0.6667, 0.1188], ["N", 0.3333, 1.0, 0.1188], ["N", 0.1667, 0.1667, 0.1188], ["N", 0.3333, 0.5, 0.1188], ["N", 0.5, 0.8333, 0.1188], ["N", 0.5, 0.3333, 0.1188], ["N", 0.6667, 0.6667, 0.1188], ["N", 0.8333, 1.0, 0.1188], ["N", 0.6667, 0.1667, 0.1188], ["N", 0.8333, 0.5, 0.1188], ["N", 0.0, 0.8333, 0.1188], ["N", 1.0, 0.3333, 0.1188], ["Ga", 0.1667, 0.6667, 0.1586], ["Ga", 0.3333, 1.0, 0.1586], ["Ga", 0.1667, 0.1667, 0.1586], ["Ga", 0.3333, 0.5, 0.1586], ["Ga", 0.5, 0.8333, 0.1586], ["Ga", 0.5, 0.3333, 0.1586], ["Ga", 0.6667, 0.6667, 0.1586], ["Ga", 0.8333, 1.0, 0.1586], ["Ga", 0.6667, 0.1667, 0.1586], ["Ga", 0.8333, 0.5, 0.1586], ["Ga", 0.0, 0.8333, 0.1586], ["Ga", 1.0, 0.3333, 0.1586], ["N", 0.0, 0.5, 0.1716], ["N", 0.1667, 0.8333, 0.1716], ["N", 0.0, 0.0, 0.1716], ["N", 0.1667, 0.3333, 0.1716], ["N", 0.3333, 0.6667, 0.1716], ["N", 0.3333, 0.1667, 0.1716], ["N", 0.5, 0.5, 0.1716], ["N", 0.6667, 0.8333, 0.1716], ["N", 0.5, 0.0, 0.1716], ["N", 0.6667, 0.3333, 0.1716], ["N", 0.8333, 0.6667, 0.1716], ["N", 0.8333, 0.1667, 0.1716], ["Ga", 0.0, 0.5, 0.2115], ["Ga", 0.1667, 0.8333, 0.2115], ["Ga", 0.0, 0.0, 0.2115], ["Ga", 0.1667, 0.3333, 0.2115], ["Ga", 0.3333, 0.6667, 0.2115], ["Ga", 0.3333, 0.1667, 0.2115], ["Ga", 0.5, 0.5, 0.2115], ["Ga", 0.6667, 0.8333, 0.2115], ["Ga", 0.5, 0.0, 0.2115], ["Ga", 0.6667, 0.3333, 0.2115], ["Ga", 0.8333, 0.6667, 0.2115], ["Ga", 0.8333, 0.1667, 0.2115], ["N", 0.1667, 0.6667, 0.2245], ["N", 0.3333, 1.0, 0.2245], ["N", 0.1667, 0.1667, 0.2245], ["N", 0.3333, 0.5, 0.2245], ["N", 0.5, 0.8333, 0.2245], ["N", 0.5, 0.3333, 0.2245], ["N", 0.6667, 0.6667, 0.2245], ["N", 0.8333, 1.0, 0.2245], ["N", 0.6667, 0.1667, 0.2245], ["N", 0.8333, 0.5, 0.2245], ["N", 0.0, 0.8333, 0.2245], ["N", 1.0, 0.3333, 0.2245], ["H", 0.3333, 1.0, 0.2453], ["H", 0.1667, 0.1667, 0.2453], ["H", 0.3333, 0.5, 0.2453], ["H", 0.5, 0.8333, 0.2453], ["H", 0.6667, 0.6667, 0.2453], ["H", 0.6667, 0.1667, 0.2453], ["H", 0.8333, 0.5, 0.2453], ["H", 0.0, 0.8333, 0.2453], ["H", 1.0, 0.3333, 0.2453], ["O", 0.3889, 0.0269, 0.7985], ["La", 0.2819, 0.2445, 0.6879], ["La", 0.8939, 0.893, 0.9361], ["La", 0.5071, 0.6844, 0.9362], ["La", 0.7091, 0.0656, 0.6313], ["La", 0.0152, 0.8983, 0.7477], ["O", 0.4908, 0.6607, 0.7128], ["La", 0.5811, 0.9018, 0.7033], ["O", 0.1839, 0.3285, 0.9619], ["O", 0.0625, 0.4036, 0.8844], ["O", 0.5144, 0.403, 0.9075], ["La", 0.4768, 0.2698, 0.6272], ["La", 0.3028, 0.4011, 0.8735], ["O", 0.6836, 0.9743, 0.9036], ["O", 0.9096, 0.9575, 0.8671], ["O", 0.2592, 0.2418, 0.6], ["O", 0.5026, 0.5221, 0.8479], ["O", 0.8642, 0.1478, 0.826], ["O", 0.6237, 0.3981, 0.6625], ["O", 0.6906, 0.8487, 0.9626], ["La", 0.1988, 0.8044, 0.8145], ["O", 0.8716, 0.4421, 0.7846], ["O", 0.7392, 0.7415, 0.821], ["O", 0.8746, 0.3547, 0.7216], ["O", 0.2313, 0.134, 0.7693], ["O", 0.8414, 0.6465, 0.7359], ["O", 0.0901, 0.7954, 0.6615], ["O", 0.7894, 0.5639, 0.8659], ["O", 0.0595, 0.836, 0.9152], ["O", 0.7919, 0.2509, 0.6649], ["La", 0.1434, 0.3761, 0.6296], ["O", 0.6946, 0.324, 0.6095], ["O", 0.355, 0.4752, 0.6599], ["La", 0.7959, 0.5555, 0.8139], ["O", 0.8716, 0.7153, 0.9642], ["O", 0.5271, 0.4847, 0.6082], ["La", 0.5998, 0.3189, 0.8717], ["O", 0.468, 0.5031, 0.7741], ["O", 0.2132, 0.8064, 0.8639], ["O", 0.0391, 0.5178, 0.6102], ["O", 0.6843, 0.8573, 0.6077], ["O", 0.0344, 0.3204, 0.7682], ["O", 0.2104, 0.8426, 0.7359], ["La", 0.5703, 0.6663, 0.6356], ["La", 0.3457, 0.212, 0.8156], ["La", 0.0647, 0.9504, 0.6379], ["O", 0.3988, 0.0055, 0.9112], ["O", 0.2359, 0.3631, 0.824], ["La", 0.6015, 0.5591, 0.7353], ["O", 0.6346, 0.1231, 0.8614], ["O", 0.2918, 0.0845, 0.6565], ["O", 0.4372, 0.6621, 0.8905], ["O", 0.8185, 0.0795, 0.7121], ["O", 0.7886, 0.3501, 0.9097], ["O", 0.8894, 0.9957, 0.7676], ["La", 0.9251, 0.9601, 0.815], ["O", 0.315, 0.6787, 0.9601], ["O", 0.2484, 0.0623, 0.9668], ["La", 0.0314, 0.368, 0.9355], ["O", 0.5113, 0.5013, 0.9616], ["La", 0.0424, 0.3992, 0.8129], ["La", 0.8523, 0.1382, 0.8735], ["O", 0.0918, 0.4725, 0.6667], ["La", 0.4471, 0.6259, 0.8116], ["La", 0.6202, 0.0972, 0.8124], ["La", 0.6876, 0.7104, 0.8696], ["La", 0.0095, 0.5921, 0.8787], ["La", 0.6581, 0.2826, 0.6991], ["O", 0.1718, 0.2017, 0.9059], ["O", 0.1692, 0.8822, 0.6069], ["La", 0.8642, 0.5018, 0.6388], ["O", 0.0731, 0.1917, 0.6621], ["O", 0.9167, 0.1826, 0.6068], ["La", 0.3431, 0.2696, 0.9393], ["O", 0.1841, 0.3693, 0.7129], ["O", 0.0014, 0.7691, 0.7883], ["Lu", 0.2907, 0.5652, 0.6896], ["O", 0.1436, 0.995, 0.8299], ["O", 0.1695, 0.0401, 0.7109], ["O", 0.6361, 0.8794, 0.6614], ["O", 0.4756, 0.0513, 0.7043], ["La", 0.2388, 0.336, 0.7579], ["O", 0.354, 0.6439, 0.6105], ["O", 0.3376, 0.7763, 0.6788], ["La", 0.4594, 0.8843, 0.8753], ["La", 0.9848, 0.5528, 0.749], ["Lu", 0.8403, 0.1513, 0.7522], ["La", 0.7367, 0.5071, 0.9362], ["La", 0.3976, 0.0701, 0.7512], ["O", 0.7261, 0.7086, 0.9167], ["La", 0.2516, 0.8676, 0.9436], ["O", 0.6303, 0.0932, 0.7619], ["O", 0.9994, 0.5698, 0.8343], ["O", 0.8494, 0.6772, 0.6133], ["Lu", 0.9647, 0.2708, 0.6901], ["O", 0.3552, 0.2114, 0.8621], ["O", 0.6237, 0.3039, 0.9618], ["La", 0.6404, 0.1215, 0.9344], ["O", 0.4732, 0.9802, 0.9647], ["O", 0.5002, 0.8529, 0.8301], ["O", 0.8517, 0.1779, 0.9599], ["O", 0.9842, 0.5101, 0.9602], ["La", 0.1567, 0.0002, 0.8776], ["O", 0.4801, 0.3223, 0.724], ["O", 0.2337, 0.6137, 0.7984], ["La", 0.2769, 0.7841, 0.6322], ["O", 0.4838, 0.9962, 0.6111], ["O", 0.6016, 0.3102, 0.8227], ["Lu", 0.2494, 0.91, 0.6933]]}, "structure_after_r2scan": {"lattice_angstrom": [[9.567, 5.524, 0.0], [-9.567, 5.524, 0.0], [0.0, 0.0, 49.128]], "sites_fractional": [["Ga", 0.0098, 0.505, 0.573], ["Ga", 0.1691, 0.8409, 0.5708], ["Ga", 0.9946, 0.9937, 0.5619], ["Ga", 0.1814, 0.3226, 0.5682], ["Ga", 0.3398, 0.6628, 0.5726], ["Ga", 0.3229, 0.1716, 0.5694], ["Ga", 0.508, 0.4995, 0.5713], ["Ga", 0.6683, 0.8339, 0.5716], ["Ga", 0.4981, 0.9988, 0.573], ["Ga", 0.6745, 0.331, 0.5729], ["Ga", 0.8339, 0.6655, 0.5763], ["Ga", 0.8505, 0.1728, 0.5711], ["N", 0.1753, 0.6736, 0.5594], ["N", 0.3365, 0.0085, 0.5584], ["N", 0.1592, 0.1554, 0.5528], ["N", 0.34, 0.4979, 0.5579], ["N", 0.5003, 0.8329, 0.5585], ["N", 0.5032, 0.3291, 0.5586], ["N", 0.6729, 0.6683, 0.5588], ["N", 0.8317, 0.9994, 0.5565], ["N", 0.674, 0.1636, 0.5595], ["N", 0.839, 0.5015, 0.5599], ["N", 0.9965, 0.8271, 0.5578], ["N", 0.0168, 0.3405, 0.5584], ["Ga", 0.1681, 0.667, 0.5193], ["Ga", 0.3346, 0.0014, 0.5186], ["Ga", 0.1672, 0.1668, 0.5147], ["Ga", 0.3352, 0.5013, 0.5183], ["Ga", 0.4996, 0.8333, 0.519], ["Ga", 0.5015, 0.3332, 0.5187], ["Ga", 0.6685, 0.6672, 0.5192], ["Ga", 0.8304, 0.9999, 0.5171], ["Ga", 0.6669, 0.1661, 0.5194], ["Ga", 0.834, 0.5007, 0.5198], ["Ga", 0.9988, 0.8291, 0.5177], ["Ga", 0.0021, 0.3351, 0.5186], ["N", 0.0, 0.5, 0.5052], ["N", 0.1667, 0.8333, 0.5052], ["N", 0.0, 0.0, 0.5052], ["N", 0.1667, 0.3333, 0.5052], ["N", 0.3333, 0.6667, 0.5052], ["N", 0.3333, 0.1667, 0.5052], ["N", 0.5, 0.5, 0.5052], ["N", 0.6667, 0.8333, 0.5052], ["N", 0.5, 0.0, 0.5052], ["N", 0.6667, 0.3333, 0.5052], ["N", 0.8333, 0.6667, 0.5052], ["N", 0.8333, 0.1667, 0.5052], ["Ga", 0.0, 0.5, 0.4654], ["Ga", 0.1667, 0.8333, 0.4654], ["Ga", 0.0, 0.0, 0.4654], ["Ga", 0.1667, 0.3333, 0.4654], ["Ga", 0.3333, 0.6667, 0.4654], ["Ga", 0.3333, 0.1667, 0.4654], ["Ga", 0.5, 0.5, 0.4654], ["Ga", 0.6667, 0.8333, 0.4654], ["Ga", 0.5, 0.0, 0.4654], ["Ga", 0.6667, 0.3333, 0.4654], ["Ga", 0.8333, 0.6667, 0.4654], ["Ga", 0.8333, 0.1667, 0.4654], ["N", 0.1667, 0.6667, 0.4523], ["N", 0.3333, 1.0, 0.4523], ["N", 0.1667, 0.1667, 0.4523], ["N", 0.3333, 0.5, 0.4523], ["N", 0.5, 0.8333, 0.4523], ["N", 0.5, 0.3333, 0.4523], ["N", 0.6667, 0.6667, 0.4523], ["N", 0.8333, 1.0, 0.4523], ["N", 0.6667, 0.1667, 0.4523], ["N", 0.8333, 0.5, 0.4523], ["N", 0.0, 0.8333, 0.4523], ["N", 1.0, 0.3333, 0.4523], ["Ga", 0.1667, 0.6667, 0.4125], ["Ga", 0.3333, 1.0, 0.4125], ["Ga", 0.1667, 0.1667, 0.4125], ["Ga", 0.3333, 0.5, 0.4125], ["Ga", 0.5, 0.8333, 0.4125], ["Ga", 0.5, 0.3333, 0.4125], ["Ga", 0.6667, 0.6667, 0.4125], ["Ga", 0.8333, 1.0, 0.4125], ["Ga", 0.6667, 0.1667, 0.4125], ["Ga", 0.8333, 0.5, 0.4125], ["Ga", 0.0, 0.8333, 0.4125], ["Ga", 1.0, 0.3333, 0.4125], ["N", 0.0, 0.5, 0.3995], ["N", 0.1667, 0.8333, 0.3995], ["N", 0.0, 0.0, 0.3995], ["N", 0.1667, 0.3333, 0.3995], ["N", 0.3333, 0.6667, 0.3995], ["N", 0.3333, 0.1667, 0.3995], ["N", 0.5, 0.5, 0.3995], ["N", 0.6667, 0.8333, 0.3995], ["N", 0.5, 0.0, 0.3995], ["N", 0.6667, 0.3333, 0.3995], ["N", 0.8333, 0.6667, 0.3995], ["N", 0.8333, 0.1667, 0.3995], ["Ga", 0.0, 0.5, 0.3596], ["Ga", 0.1667, 0.8333, 0.3596], ["Ga", 0.0, 0.0, 0.3596], ["Ga", 0.1667, 0.3333, 0.3596], ["Ga", 0.3333, 0.6667, 0.3596], ["Ga", 0.3333, 0.1667, 0.3596], ["Ga", 0.5, 0.5, 0.3596], ["Ga", 0.6667, 0.8333, 0.3596], ["Ga", 0.5, 0.0, 0.3596], ["Ga", 0.6667, 0.3333, 0.3596], ["Ga", 0.8333, 0.6667, 0.3596], ["Ga", 0.8333, 0.1667, 0.3596], ["N", 0.1667, 0.6667, 0.3466], ["N", 0.3333, 1.0, 0.3466], ["N", 0.1667, 0.1667, 0.3466], ["N", 0.3333, 0.5, 0.3466], ["N", 0.5, 0.8333, 0.3466], ["N", 0.5, 0.3333, 0.3466], ["N", 0.6667, 0.6667, 0.3466], ["N", 0.8333, 1.0, 0.3466], ["N", 0.6667, 0.1667, 0.3466], ["N", 0.8333, 0.5, 0.3466], ["N", 0.0, 0.8333, 0.3466], ["N", 1.0, 0.3333, 0.3466], ["H", 0.3333, 1.0, 0.3259], ["H", 0.1667, 0.1667, 0.3259], ["H", 0.3333, 0.5, 0.3259], ["H", 0.5, 0.8333, 0.3259], ["H", 0.6667, 0.6667, 0.3259], ["H", 0.6667, 0.1667, 0.3259], ["H", 0.8333, 0.5, 0.3259], ["H", 0.0, 0.8333, 0.3259], ["H", 1.0, 0.3333, 0.3259], ["Ga", 0.9917, 0.5022, 0.9973], ["Ga", 0.1656, 0.8336, 0.0098], ["Ga", 0.002, 0.0051, 0.0076], ["Ga", 0.1666, 0.3398, 0.0], ["Ga", 0.328, 0.6693, 0.9975], ["Ga", 0.324, 0.1561, 0.0004], ["Ga", 0.4962, 0.4996, 0.9986], ["Ga", 0.6625, 0.832, 0.9995], ["Ga", 0.4984, 0.9969, 0.0002], ["Ga", 0.6576, 0.3286, 0.9986], ["Ga", 0.83, 0.6707, 0.9989], ["Ga", 0.834, 0.1696, 0.997], ["N", 0.1602, 0.6635, 0.0134], ["N", 0.3339, 0.9992, 0.0154], ["N", 0.1665, 0.1723, 0.0144], ["N", 0.3327, 0.5056, 0.0127], ["N", 0.4965, 0.831, 0.0132], ["N", 0.4902, 0.3279, 0.0123], ["N", 0.6634, 0.6663, 0.013], ["N", 0.8323, 0.0022, 0.0126], ["N", 0.6669, 0.1659, 0.0122], ["N", 0.8256, 0.5004, 0.012], ["N", 0.9982, 0.8354, 0.0146], ["N", 0.9967, 0.3366, 0.012], ["Ga", 0.1662, 0.6624, 0.0534], ["Ga", 0.3365, 0.0026, 0.0545], ["Ga", 0.169, 0.17, 0.0539], ["Ga", 0.3343, 0.5015, 0.0521], ["Ga", 0.4989, 0.8323, 0.0524], ["Ga", 0.4996, 0.3337, 0.052], ["Ga", 0.6655, 0.6661, 0.0523], ["Ga", 0.8304, 0.0007, 0.053], ["Ga", 0.6674, 0.1673, 0.0519], ["Ga", 0.8321, 0.4994, 0.0517], ["Ga", 0.9972, 0.8317, 0.0549], ["Ga", 0.999, 0.3335, 0.0517], ["N", 0.0, 0.5, 0.0659], ["N", 0.1667, 0.8333, 0.0659], ["N", 0.0, 0.0, 0.0659], ["N", 0.1667, 0.3333, 0.0659], ["N", 0.3333, 0.6667, 0.0659], ["N", 0.3333, 0.1667, 0.0659], ["N", 0.5, 0.5, 0.0659], ["N", 0.6667, 0.8333, 0.0659], ["N", 0.5, 0.0, 0.0659], ["N", 0.6667, 0.3333, 0.0659], ["N", 0.8333, 0.6667, 0.0659], ["N", 0.8333, 0.1667, 0.0659], ["Ga", 0.0, 0.5, 0.1057], ["Ga", 0.1667, 0.8333, 0.1057], ["Ga", 0.0, 0.0, 0.1057], ["Ga", 0.1667, 0.3333, 0.1057], ["Ga", 0.3333, 0.6667, 0.1057], ["Ga", 0.3333, 0.1667, 0.1057], ["Ga", 0.5, 0.5, 0.1057], ["Ga", 0.6667, 0.8333, 0.1057], ["Ga", 0.5, 0.0, 0.1057], ["Ga", 0.6667, 0.3333, 0.1057], ["Ga", 0.8333, 0.6667, 0.1057], ["Ga", 0.8333, 0.1667, 0.1057], ["N", 0.1667, 0.6667, 0.1188], ["N", 0.3333, 1.0, 0.1188], ["N", 0.1667, 0.1667, 0.1188], ["N", 0.3333, 0.5, 0.1188], ["N", 0.5, 0.8333, 0.1188], ["N", 0.5, 0.3333, 0.1188], ["N", 0.6667, 0.6667, 0.1188], ["N", 0.8333, 1.0, 0.1188], ["N", 0.6667, 0.1667, 0.1188], ["N", 0.8333, 0.5, 0.1188], ["N", 0.0, 0.8333, 0.1188], ["N", 1.0, 0.3333, 0.1188], ["Ga", 0.1667, 0.6667, 0.1586], ["Ga", 0.3333, 1.0, 0.1586], ["Ga", 0.1667, 0.1667, 0.1586], ["Ga", 0.3333, 0.5, 0.1586], ["Ga", 0.5, 0.8333, 0.1586], ["Ga", 0.5, 0.3333, 0.1586], ["Ga", 0.6667, 0.6667, 0.1586], ["Ga", 0.8333, 1.0, 0.1586], ["Ga", 0.6667, 0.1667, 0.1586], ["Ga", 0.8333, 0.5, 0.1586], ["Ga", 0.0, 0.8333, 0.1586], ["Ga", 1.0, 0.3333, 0.1586], ["N", 0.0, 0.5, 0.1716], ["N", 0.1667, 0.8333, 0.1716], ["N", 0.0, 0.0, 0.1716], ["N", 0.1667, 0.3333, 0.1716], ["N", 0.3333, 0.6667, 0.1716], ["N", 0.3333, 0.1667, 0.1716], ["N", 0.5, 0.5, 0.1716], ["N", 0.6667, 0.8333, 0.1716], ["N", 0.5, 0.0, 0.1716], ["N", 0.6667, 0.3333, 0.1716], ["N", 0.8333, 0.6667, 0.1716], ["N", 0.8333, 0.1667, 0.1716], ["Ga", 0.0, 0.5, 0.2115], ["Ga", 0.1667, 0.8333, 0.2115], ["Ga", 0.0, 0.0, 0.2115], ["Ga", 0.1667, 0.3333, 0.2115], ["Ga", 0.3333, 0.6667, 0.2115], ["Ga", 0.3333, 0.1667, 0.2115], ["Ga", 0.5, 0.5, 0.2115], ["Ga", 0.6667, 0.8333, 0.2115], ["Ga", 0.5, 0.0, 0.2115], ["Ga", 0.6667, 0.3333, 0.2115], ["Ga", 0.8333, 0.6667, 0.2115], ["Ga", 0.8333, 0.1667, 0.2115], ["N", 0.1667, 0.6667, 0.2245], ["N", 0.3333, 1.0, 0.2245], ["N", 0.1667, 0.1667, 0.2245], ["N", 0.3333, 0.5, 0.2245], ["N", 0.5, 0.8333, 0.2245], ["N", 0.5, 0.3333, 0.2245], ["N", 0.6667, 0.6667, 0.2245], ["N", 0.8333, 1.0, 0.2245], ["N", 0.6667, 0.1667, 0.2245], ["N", 0.8333, 0.5, 0.2245], ["N", 0.0, 0.8333, 0.2245], ["N", 1.0, 0.3333, 0.2245], ["H", 0.3333, 1.0, 0.2453], ["H", 0.1667, 0.1667, 0.2453], ["H", 0.3333, 0.5, 0.2453], ["H", 0.5, 0.8333, 0.2453], ["H", 0.6667, 0.6667, 0.2453], ["H", 0.6667, 0.1667, 0.2453], ["H", 0.8333, 0.5, 0.2453], ["H", 0.0, 0.8333, 0.2453], ["H", 1.0, 0.3333, 0.2453], ["O", 0.3612, 0.0294, 0.7976], ["La", 0.2412, 0.2111, 0.6897], ["La", 0.8639, 0.9029, 0.9348], ["La", 0.4878, 0.6846, 0.9354], ["La", 0.6984, 0.0618, 0.6312], ["La", 0.9787, 0.8862, 0.7463], ["O", 0.4723, 0.6467, 0.7102], ["La", 0.5482, 0.8853, 0.7035], ["O", 0.1726, 0.3366, 0.9632], ["O", 0.0327, 0.4008, 0.8692], ["O", 0.5069, 0.4021, 0.909], ["La", 0.467, 0.2835, 0.63], ["La", 0.2629, 0.4155, 0.8702], ["O", 0.6571, 0.9631, 0.9036], ["O", 0.8898, 0.9628, 0.8668], ["O", 0.2562, 0.2524, 0.5993], ["O", 0.4671, 0.5396, 0.8459], ["O", 0.8334, 0.1454, 0.8245], ["O", 0.6231, 0.4068, 0.6641], ["O", 0.6701, 0.8488, 0.9629], ["La", 0.1689, 0.8052, 0.8135], ["O", 0.8333, 0.4349, 0.7846], ["O", 0.7089, 0.7487, 0.8199], ["O", 0.8505, 0.3528, 0.7201], ["O", 0.2068, 0.1343, 0.7657], ["O", 0.8135, 0.6401, 0.7361], ["O", 0.0681, 0.7658, 0.66], ["O", 0.756, 0.5583, 0.8646], ["O", 0.0627, 0.8949, 0.9192], ["O", 0.775, 0.2483, 0.6632], ["La", 0.1238, 0.3578, 0.6296], ["O", 0.6795, 0.3208, 0.6102], ["O", 0.3349, 0.4484, 0.659], ["La", 0.7633, 0.558, 0.8116], ["O", 0.8553, 0.7166, 0.9633], ["O", 0.5278, 0.4937, 0.6079], ["La", 0.5665, 0.3132, 0.8708], ["O", 0.4515, 0.5082, 0.7716], ["O", 0.1802, 0.8099, 0.8653], ["O", 0.0324, 0.5134, 0.6101], ["O", 0.6835, 0.8521, 0.6083], ["O", 0.0032, 0.3329, 0.7663], ["O", 0.1656, 0.8176, 0.7367], ["La", 0.5539, 0.6633, 0.6369], ["La", 0.3176, 0.2136, 0.8144], ["La", 0.0444, 0.9282, 0.6385], ["O", 0.391, 0.0209, 0.9103], ["O", 0.2106, 0.3639, 0.8148], ["La", 0.575, 0.5363, 0.7325], ["O", 0.6069, 0.1211, 0.8616], ["O", 0.275, 0.0827, 0.655], ["O", 0.3852, 0.6527, 0.8923], ["O", 0.7766, 0.0773, 0.7111], ["O", 0.7927, 0.3548, 0.9083], ["O", 0.8678, 0.0038, 0.7659], ["La", 0.9, 0.9629, 0.8127], ["O", 0.3094, 0.6841, 0.961], ["O", 0.2521, 0.0819, 0.9665], ["La", 0.0197, 0.3629, 0.935], ["O", 0.4972, 0.4996, 0.9613], ["La", 0.0117, 0.402, 0.8126], ["La", 0.8284, 0.142, 0.8716], ["O", 0.0715, 0.4596, 0.6658], ["La", 0.4244, 0.6363, 0.8078], ["La", 0.5915, 0.0998, 0.8119], ["La", 0.6648, 0.7146, 0.8678], ["La", 0.9766, 0.5783, 0.8754], ["La", 0.6332, 0.2608, 0.6986], ["O", 0.1426, 0.26, 0.908], ["O", 0.1673, 0.8815, 0.6068], ["La", 0.8622, 0.4982, 0.641], ["O", 0.0398, 0.1745, 0.6617], ["O", 0.9059, 0.1771, 0.6064], ["La", 0.3194, 0.2779, 0.9371], ["O", 0.1562, 0.3542, 0.7128], ["O", 0.9666, 0.7741, 0.7886], ["Lu", 0.2703, 0.5422, 0.6886], ["O", 0.119, 0.9998, 0.8285], ["O", 0.1087, 0.9924, 0.7049], ["O", 0.603, 0.8713, 0.6604], ["O", 0.4342, 0.0253, 0.7043], ["La", 0.2079, 0.3392, 0.7603], ["O", 0.348, 0.6422, 0.6102], ["O", 0.3097, 0.752, 0.6797], ["La", 0.4285, 0.8813, 0.8748], ["La", 0.9643, 0.5465, 0.7495], ["Lu", 0.8113, 0.1548, 0.7513], ["La", 0.7219, 0.5108, 0.935], ["La", 0.371, 0.0644, 0.7508], ["O", 0.7069, 0.7094, 0.9152], ["La", 0.2423, 0.8868, 0.9426], ["O", 0.6017, 0.0938, 0.7615], ["O", 0.9718, 0.582, 0.8314], ["O", 0.8548, 0.6826, 0.6135], ["Lu", 0.9419, 0.2629, 0.6896], ["O", 0.3194, 0.2229, 0.8626], ["O", 0.632, 0.3125, 0.9619], ["La", 0.6287, 0.1261, 0.933], ["O", 0.4662, 0.9874, 0.9642], ["O", 0.4625, 0.8545, 0.8292], ["O", 0.8443, 0.1713, 0.9593], ["O", 0.9855, 0.5123, 0.9606], ["La", 0.1296, 0.0019, 0.8755], ["O", 0.4553, 0.2954, 0.7228], ["O", 0.2028, 0.6184, 0.7957], ["La", 0.2702, 0.7789, 0.6326], ["O", 0.4775, 0.986, 0.6103], ["O", 0.5664, 0.3076, 0.8227], ["Lu", 0.2115, 0.8735, 0.695]]}, "definitions": "The barrier for holes is the channel's valence edge less the insulator's, and that for electrons is the insulator's conduction edge less the channel's. By our own rule, the glass's valence edge passes over one filled level for every 20 anions, which in oxides usually puts it 0.2 to 0.7 eV under the highest, and with nitrogen can put it further. Its conduction edge passes over up to as many empty levels that are spread over fewer than ten atoms.", "run_times": ["r²SCAN and HSE06 on the channel's crystal (4 atoms): 11 s on 16 vCPUs (Intel Xeon).", "melt, quench and vibrations of the glass with PET-MAD, 6 runs (95 atoms): 823 to 1,118 s each on 4 vCPUs (AMD EPYC, Intel Xeon).", "r²SCAN relaxation of the glass in the DFT code, 6 runs (95 atoms): 360 to 1,036 s each on 16 vCPUs (Intel Xeon).", "levels of the glass in the DFT code, once with HSE06 and twice with dielectric-dependent PBE0, 6 runs (95 atoms): 427 to 945 s each on 16 vCPUs (Intel Xeon).", "melt and quench of the insulator on the channel with PET-MAD, 10 runs (277 atoms): 819 to 1,405 s each on 16 vCPUs (AMD EPYC, Intel Xeon).", "r²SCAN relaxation of the stack in the DFT code, 10 runs (367 atoms): 796 to 1,752 s each on 16 vCPUs (Intel Xeon)."]}